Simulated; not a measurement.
{"formula": "Tl5NpS5", "space_group": "P-1", "property": "relaxed structure and formation energy", "method": {"name": "r²SCAN+rVV10", "program": "dft", "known_error": "On compounds of Pa to Cm in our tests, with or without rVV10, it missed over 50 measured formation enthalpies by 0.07 to 0.08 eV per atom and 147 volumes by 2.2% on average."}, "notes": ["A learned potential took the relaxation's first steps, and DFT finished it. No distortion of lower symmetry was looked for, except any that an order of spins or orbitals brings, so the crystal may be unstable against one.", "The values with spin–orbit coupling rest on a further run, with no atom moved and the spins started along c. All the others leave it out. With Pa to Cm we haven't tested the coupling's effect on the formation energy against measurement, and it can differ much between functionals and between programs.", "The hull is built from a list of measured and predicted phases of these elements, in the same method. Most of those were relaxed by a learned potential and then loosely by DFT, which in a few left the potential's cell as it was.", "In our tests the cohesive energies of Th to Cm missed by up to 1 eV per atom.", "Without spin–orbit coupling, which lowers free atoms of Tl, Pb, Bi and Po, the cohesive energy is too high.", "A label such as Tl1 counts that element's sites, in the structure's order.", "The formation energy is relative to hcp Tl, α-Np and orthorhombic S₈.", "Our list of phases has no other structure of this formula, so none was compared.", "A partly filled 5f shell has several states in r²SCAN, and a calculation can end in one that is up to 0.1 eV per atom above the lowest, with another gap and another ranking of the magnetic orders. An order of the 5f electrons can distort a crystal far more here than it really does: in our tests it strained a cubic one by 3.5%.", "The moments on neptunium are the spins alone, without the orbital moment, which opposes the spin and is usually as large or larger. The real moments on neptunium, and their order, may be quite different, or they may vanish.", "Neptunium has no stable isotope, so this crystal is radioactive.", "r²SCAN+rVV10 can choose the wrong magnetic order, or give one to a crystal that really has none."], "values": {"formation_energy_eV_per_atom": -0.735, "energy_above_hull_meV_per_atom": 110, "cohesive_energy_eV_per_atom": 3.65, "band_gap_eV": 0.77, "gap_is_direct": true, "least_direct_gap_eV": 0.77, "density_g_per_cm3": 7.62, "volume_Å3_per_atom": 28.13, "magnetic_order": "antiferromagnetic", "kind_of_order_is_decided_in_this_method": true, "net_moment_μB_per_formula_unit": 0.0, "formation_energy_with_spin_orbit_eV_per_atom": -0.68, "band_gap_with_spin_orbit_eV": 0.77, "dimensions_of_bonding": 3, "is_polar": false, "nearest_neighbours_Å": {"Np–S": 2.51, "Tl–S": 2.93}, "neighbours": {"Tl1": "4 S (2 at 3.04 and 2 at 3.28 Å) and 4 Tl (2 at 3.59 and 2 at 3.69 Å)", "Tl2": "5 S at 2.93 to 3.30 Å and 1 Tl at 3.59 Å", "Tl3": "5 S at 2.93 to 3.35 Å and 2 Tl at 3.69 and 3.71 Å", "Np": "6 S (2 at 2.51, 2 at 2.60 and 2 at 2.93 Å) [NpS₆ octahedron, uneven bonds]", "S1": "2 Np at 2.93 Å and 4 Tl (2 at 2.93 and 2 at 3.09 Å)", "S2 and S3": "1 Np at 2.51 to 2.60 Å and 5 Tl at 2.93 to 3.35 Å"}, "lowest_mixture_of_other_formulas": [{"formula": "Tl4NpS4", "space_group": "C2/m", "share_of_atoms": 0.818, "formation_energy_eV_per_atom": -0.96, "structure_is_from": "Alexandria"}, {"formula": "TlS", "space_group": "I4/mcm", "share_of_atoms": 0.182, "formation_energy_eV_per_atom": -0.329, "structure_is_from": "the Materials Project"}], "energy_above_that_mixture_meV_per_atom": 110}, "structure": {"cell": {"a": 5.851, "b": 7.222, "c": 8.737, "alpha": 66.59, "beta": 85.02, "gamma": 66.45}, "sites": [["Tl", "1a", 0, 0, 0], ["Tl", "2i", 0.3412, 0.2837, 0.7084], ["Tl", "2i", 0.3435, 0.397, 0.1894], ["Np", "1b", 0, 0, 0.5], ["S", "1f", 0.5, 0, 0.5], ["S", "2i", 0.0854, 0.7239, 0.7974], ["S", "2i", 0.1705, 0.6799, 0.3976]], "relaxed_in": "r²SCAN+rVV10", "before_relaxation": {"source": "a calculated one from the Alexandria database", "space_group": "C2/m", "cell": {"a": 13.969, "b": 5.82, "c": 8.865, "beta": 113.7}, "sites": [["Tl", "2a", 0, 0, 0], ["Tl", "4i", 0.2995, 0, 0.1993], ["Tl", "4i", 0.3506, 0, 0.697], ["Np", "2c", 0, 0, 0.5], ["S", "2d", 0, 0.5, 0.5], ["S", "4i", 0.1333, 0, 0.7969], ["S", "4i", 0.1515, 0, 0.4005]]}}, "notes_on_the_results": {"notes": ["The crystal's relaxation began in space group C2/m with 11 atoms in the primitive cell, and didn't keep that symmetry.", "Through its 4 S, Tl1 shares edges with 2 Tl and 2 Np, and corners with 12 Tl (Tl–S–Tl 69 to 161°). Through its 5 S, Tl2 shares edges with 5 Tl and 3 Np, and corners with 9 Tl (Tl–S–Tl 69 to 180°). Through its 5 S, Tl3 shares edges with 6 Tl and 2 Np, and corners with 7 Tl (Tl–S–Tl 87 to 180°) and 2 Np. Through its 6 S, Np shares edges with 12 Tl, and corners with 4 Tl and 2 Np (Np–S–Np 180°).", "Its gap is called direct or indirect in the zone of the magnetic cell, which is twice as large as the crystal's primitive cell and folds its bands. r²SCAN puts the filled 5f levels of neptunium too high and the empty ones too low, so the real gap may be much wider than r²SCAN's.", "Spin–orbit coupling changes the gap by at most a third, and on average narrows the direct gaps by under a third of the least one, so the bands are taken not to be inverted by it."]}, "run_times": {"relaxation_and_ground_state": ["The learned potential PET-OMat, first guess at the structure, which DFT may not use (11 atoms): 13 s on 4 vCPUs (AMD EPYC).", "r²SCAN+rVV10 single point, 2 runs (11 atoms): 61 s (60 k-points, light settings) and 97 s (36 k-points, spin-polarised) on 4 vCPUs (Intel Xeon).", "r²SCAN+rVV10 single point, 12 runs (spin-polarised): from 23 s (11 atoms, 100 k-points, light settings) to 2.2 min (22 atoms, 36 k-points, light settings) on 16 vCPUs (Intel Xeon), summing to 14 min.", "r²SCAN+rVV10 relaxation, 6 runs (spin-polarised): from 69 s (11 atoms, 135 k-points, 2 steps) to 63 min (22 atoms, 36 k-points, 22 steps) on 16 vCPUs (Intel Xeon), summing to 1.7 h.", "r²SCAN+rVV10 single point with band energies, 4 runs (22 atoms, spin-polarised): from 4.7 min (24 k-points, bands at 13 k-points) to 10 min (72 k-points, bands at 141 k-points) on 16 vCPUs (Intel Xeon), summing to 30 min.", "r²SCAN+rVV10+SOC single point with band energies, 2 runs (22 atoms, 24 k-points): 16 min (bands at 13 k-points) and 83 min (with a search for the band edges over many further k-points) on 16 vCPUs (Intel Xeon).", "Together these used 66 vCPU-hours."]}}